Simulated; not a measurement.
{"formula": "Y9Al3O2", "space_group": "P-3m1", "property": "magnetic moments under pressure", "method": {"name": "r²SCAN, from cells of slightly less and more volume with the shape and atoms relaxed, at 0 K", "program": "dft", "known_error": "In our tests of r²SCAN on three strongly magnetic metals, the net moment's fall with pressure was within 12% of the measured one in two of them, but three times too small in YFe₂, and in 29 crystals whose d ln m/d ln V was 1 or more, another meta-GGA found no magnetic order in half, and typically differed by a factor of two in the rest."}, "caution": "The crystal's structure or ground state is in some doubt; see the notes after the results.", "values": {"log_moment_slope_with_log_volume": 2.16, "hydrostatic_bulk_modulus_GPa": 72.0}, "structure": {"cell": {"a": 6.738, "c": 8.26}, "sites": [["Y", "3e", 0.5, 0, 0], ["Y", "6i", 0.1675, 0.8325, 0.3325], ["Al", "1a", 0, 0, 0], ["Al", "2d", "1/3", "2/3", 0.6669], ["O", "2d", "1/3", "2/3", 0.1587]], "relaxed_in": "r²SCAN", "starting_structure": "a guess, made by putting other elements into a known structure and scaling its cell"}, "ground_state": {"method": "r²SCAN", "program": "dft", "energy_above_hull_meV_per_atom": 49, "magnetic_order": "ferromagnetic", "kind_of_order_is_decided_in_this_method": false}, "notes_on_the_results": {"notes": ["With 2% less and more volume (steps of 0.02 in ln V), and the shape and atoms relaxed, in the same magnetic order, the pressure changes by +1.50 and −1.38 GPa, which is a bulk modulus of 72.0 GPa. Each 1% of volume changes a by 0.33% and c by 0.33%.", "The integral of the spin density's size, which is 0.22 μB per atom, changes by −4.16% when squeezed and by +4.48% when stretched, so d ln m/d ln V is 2.16. The net moment changes by −0.127 and +0.143 μB per formula unit.", "The remaining notes are on the crystal's structure and ground state.", "The magnetic order is undecided, since a rougher run with opposed spins, which are slight within the atomic spheres, ended near or below parallel spins and wasn't followed up. DFT often gives a metal weak moments that the real one lacks, so this one's may not be real."]}, "run_times": {"this_property": ["r²SCAN relaxation in a fixed cell, 5 runs (14 atoms, 288 k-points, spin-polarised): from 26 s (2 steps) to 45 s (4 steps) on 16 vCPUs (AMD EPYC), summing to 3.0 min."]}}